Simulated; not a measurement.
{"formula": "Pd7Cu", "space_group": "Fm-3m", "property": "orbital make-up of the electronic states", "method": {"name": "r²SCAN, with Löwdin's projections of the states", "program": "our DFT code", "known_error": "In our tests on 61 crystals, our DFT code and VASP agreed within 0.05 eV on a centre and 1 point on a share nine times in ten, but another choice of orbitals often changes a share by 10 to 60% of itself, and typically moves a centre by 0.1 eV, or by 0.3 for an early metal's d and 0.7 for a metal's p."}, "notes": ["Our DFT code projects the states on free atoms' orbitals, made orthogonal by Löwdin's method, and our own script averages over energy, so counts and shares are approximate.", "A shell's centre is the mean energy of the middle 80% of its filled states, over all its element's atoms, and its marks are the means around their 10% and 90% points. Its count includes its share of the bonds, so a formally empty shell has one too.", "Energies are from the Fermi level, and states are counted down to −12 eV. A shell may have gaps between its marks, so its centre is a mean and needn't be a level. Weight in a distant band can pull a mark far out, and the centre too.", "Densities of states are of both spins, and are converged to about 5%, except beside narrow peaks and in dips. Those at the Fermi level are averaged over about 0.1 eV, so beside a steep edge they take in its tail.", "The rest of the states lies in shells that aren't named, such as most elements' outer s, or in no orbital, as between the atoms. Most metals' empty p shells aren't projected on, so their neighbours' counts and shares take in part of that weight."], "caution": "The crystal's structure or ground state is in some doubt; see the notes after the results.", "structure": {"cell": {"a": 7.752}, "sites": [["Pd", "4a", 0, 0, 0], ["Pd", "24d", 0, 0.25, 0.25], ["Cu", "4b", 0.5, 0.5, 0.5]], "relaxed_in": "r²SCAN", "starting_structure": "a calculated one from the Alexandria database"}, "values": {"filled_shells": {"Pd 4d": {"electrons_per_atom": 9.3, "centre_eV": -2.62, "lower_mark_eV": -4.7, "upper_mark_eV": -0.5}, "Cu 3d": {"electrons_per_atom": 9.8, "centre_eV": -1.76, "lower_mark_eV": -3.3, "upper_mark_eV": -0.6}}, "states_at_the_fermi_level_per_eV_per_atom": 1.2, "mean_states_per_eV_per_atom_in_ranges_from_the_fermi_level": {"−1.5 to 0 eV": 1.92, "−0.3 to 0 eV": 1.5, "0 to 0.3 eV": 0.95, "0 to 1.5 eV": 0.42}, "shares_at_the_fermi_level_percent": {"Pd 4d": 90, "Cu 3d": 3, "the rest": 7}, "states_at_the_fermi_level_per_eV_per_atom_of_its_element": {"Pd 4d": 1.24, "Cu 3d": 0.29}}, "ground_state": {"method": "r²SCAN", "program": "our DFT code", "energy_above_hull_meV_per_atom": 0, "magnetic_order": "ferromagnetic", "kind_of_order_is_decided_in_this_method": false}, "notes_on_the_results": {"notes": ["Within 1.5 eV of the Fermi level the density of states, per eV and atom and averaged over about 0.1 eV, is highest (2.29) at −0.55 eV. Within 1.5 eV of the Fermi level it is lowest (0.23) at +0.90 eV.", "The remaining notes are on the crystal's structure and ground state.", "The magnetic order is undecided, since the lowest states are too close to rank with confidence. DFT often gives a metal weak moments that the real one lacks, so this one's may not be real."]}, "run_times": {"this_property": ["Our DFT code, r²SCAN single point with density of states, 2 runs (8 atoms, 15×15×15 k-mesh for the density of states, spin-polarised): 17 s (8×8×8 k-mesh) and 26 s (12×12×12 k-mesh) on 16 vCPUs (AMD EPYC)."]}}